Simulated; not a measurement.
{"formula": "Mg2AuAlSe4", "space_group": "I-42m", "property": "Seebeck coefficient against doping and temperature", "of": {"carriers": "holes"}, "method": {"name": "Boltzmann equation at a constant relaxation time, on r²SCAN's bands with spin–orbit coupling and without rVV10", "program": "The DFT code and BoltzTraP2 26.3.1", "known_error": "In our only tests with gaps over 1 eV in r²SCAN, on three oxides and TiCoSb, whose gaps reach 2.2 eV, it fell short of all 14 measured coefficients, typically by a third."}, "notes": ["BoltzTraP2 interpolated the bands from 143 k-points that symmetry leaves distinct, and misses further points near the edges by about 2 meV.", "Each mass is that of one parabolic band with as many holes and the same conductivity or Seebeck coefficient.", "The values without an axis are for grains of all orientations side by side.", "While one sign of carrier conducts, the coefficient depends on how the relaxation time changes with energy, and not on its length. The second set of values has scattering in proportion to the density of states, which in doped crystals missed measurements by more, nearly always falling short, and sometimes had the wrong sign.", "Doping only moves the Fermi level in the static crystal's bands, which is crude at 10²¹ per cm³. Phonon drag and polarons are left out, and whether the crystal can be so doped or so heated isn't calculated.", "The remaining notes are on the crystal's structure and ground state.", "The gap in r²SCAN+rVV10 is typically 20 to 30% too narrow, by our tests."], "caution": "Some of these results are doubtful; see the notes after them.", "structure": {"cell": {"a": 5.92, "c": 11.374}, "sites": [["Mg", "4d", 0, 0.5, 0.25], ["Au", "2a", 0, 0, 0], ["Al", "2b", 0, 0, 0.5], ["Se", "8i", 0.2324, 0.2324, 0.3783]], "relaxed_in": "r²SCAN+rVV10", "starting_structure": "a calculated one from the Alexandria database"}, "values": {"net_doping_per_cm3": [1e+18, 1e+19, 1e+20, 1e+21], "seebeck_coefficient_microvolt_per_K": {"300 K": [713, 515, 321, 147], "600 K": [790, 592, 394, 198], "900 K": [833, 635, 437, 241]}, "seebeck_coefficient_with_scattering_by_density_of_states_microvolt_per_K": {"300 K": [608, 410, 220, 82], "600 K": [740, 541, 346, 170], "900 K": [723, 621, 425, 241]}, "seebeck_coefficient_by_axis_microvolt_per_K": {"a": {"300 K": [716, 518, 324, 148], "600 K": [792, 594, 396, 200], "900 K": [837, 640, 441, 246]}, "c": {"300 K": [692, 494, 302, 140], "600 K": [776, 578, 380, 185], "900 K": [803, 606, 408, 209]}}, "conductivity_over_relaxation_time_1e18_per_ohm_m_s": {"300 K": [0.01, 0.1, 1.0, 8.6], "600 K": [0.0071, 0.071, 0.7, 6.5], "900 K": [0.0058, 0.058, 0.58, 5.5]}, "conductivity_over_relaxation_time_by_axis_1e18_per_ohm_m_s": {"a": {"300 K": [0.013, 0.13, 1.3, 11], "600 K": [0.0092, 0.092, 0.91, 8.4], "900 K": [0.0076, 0.076, 0.76, 7.2]}, "c": {"300 K": [0.0048, 0.047, 0.45, 3.5], "600 K": [0.0029, 0.029, 0.29, 2.6], "900 K": [0.0022, 0.022, 0.22, 2.0]}}, "fermi_level_below_the_valence_band_top_eV": {"300 K": [-0.14, -0.08, -0.02, 0.05], "600 K": [-0.36, -0.24, -0.12, 0.01], "900 K": [-0.59, -0.41, -0.23, -0.04]}, "conductivity_mass_in_electron_masses": {"300 K": [2.8, 2.8, 2.8, 3.3], "600 K": [4.0, 4.0, 4.0, 4.4], "900 K": [4.8, 4.8, 4.9, 5.2]}, "seebeck_mass_in_electron_masses": {"300 K": [5.5, 5.5, 5.6, 5.9], "600 K": [5.0, 5.0, 5.0, 4.7], "900 K": [4.6, 4.6, 4.6, 4.5]}, "highest_power_factor_over_relaxation_time_1e10_W_per_m_K2_s": {"300 K": 19, "600 K": 25, "900 K": 32}, "doping_at_that_power_factor_per_cm3": {"300 K": 8e+20, "600 K": 1e+21, "900 K": 1e+21}, "seebeck_coefficient_at_that_power_factor_microvolt_per_K": {"300 K": 160, "600 K": 198, "900 K": 241}, "gap_of_these_bands_eV": 1.64}, "ground_state": {"method": "r²SCAN+rVV10", "program": "dft", "energy_above_hull_meV_per_atom": 74, "magnetic_order": "none"}, "notes_on_the_results": {"notes": ["The bands have a gap of 1.64 eV, against a gap of 1.72 eV without spin–orbit coupling.", "Within 0.3 eV of their top, the valence bands have maxima at a point near k = (0.63, 0, 0.01) (4 valleys, in one spin–orbit branch), at a point near k = (0.61, 0, 0) (4 valleys, in one spin–orbit branch, 0.03 eV lower), at Γ (one valley, 0.08 eV lower), at Γ (one valley, 0.22 eV lower) and further off at other points. Here k is in the reciprocal axes of the conventional cell. Valleys with a barrier of under 15 meV between them count as one. Where the coupling parts the spins, a valley that is named for a point may lie beside it.", "At 900 K and light doping, the undoped crystal's own electrons and holes shrink the second set's values, which then hang on the gap.", "The highest power factor is sought among the dopings of 10¹⁷ to 10²¹ per cm³ that give the coefficient the carriers' own sign, and leave the Fermi level within 0.5 eV of the gap. At 600 and 900 K it is still rising at one of those limits."]}, "run_times": {"this_property": ["r²SCAN single point, 2 runs (8 atoms): 11 s (75 k-points) and 15 s (200 k-points) on 4 vCPUs (AMD EPYC).", "r²SCAN single point with band energies, 2 runs (8 atoms, 75 k-points): 12 s (bands at 10 k-points) and 19 s (bands at 50 k-points) on 4 vCPUs (AMD EPYC).", "r²SCAN+SOC single point with band energies, 3 runs (8 atoms, 75 k-points): from 7 s (bands at 27 k-points) to 55 s (bands at 134 k-points) on 16 vCPUs, summing to 74 s.", "r²SCAN+SOC single point with band energies (8 atoms, 75 k-points, bands at 3 k-points): 30 s on 4 vCPUs (Intel Xeon).", "BoltzTraP2, band interpolation and Boltzmann transport (8 atoms, 10 bands, 143 irreducible k-points): 7 s on 4 vCPUs (AMD EPYC).", "BoltzTraP2, band interpolation and search for valleys (8 atoms, 10 bands, 143 irreducible k-points): 6 s on 4 vCPUs (AMD EPYC).", "Together these used 26 vCPU-minutes."]}}